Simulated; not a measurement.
{"material": "amorphous Fe₅₆Co₁₉B₁₅W₁₀", "nominal_atomic_percent": {"B": 15.0, "Co": 19.0, "Fe": 56.0, "W": 10.0}, "how_its_cells_were_made": "The learned potential PET-OMat-S 1.0 cooled 4 melts of about 100 atoms (starting temperature 3400 to 4000 K) at 93 to 110 K/ps, with its pressure corrected to DFT's, to 45% of their starting temperature, and then to 300 K in a few ps. VASP, in r²SCAN at one k-point, with collinear spin from a ferromagnetic start, then relaxed each glass's atoms and volume at 0 K. So fast a quench leaves more disorder than a real glass has, and the composition may really crystallise or unmix.", "cell": "Number 1 of 4. One cell's values scatter about the glass's.", "atoms_in_the_cell": {"B": 15, "Co": 19, "Fe": 56, "W": 10}, "structure": {"method": "A learned potential's quench, relaxed in r²SCAN by VASP.", "cubic_cell_side_angstrom": 10.374, "positions_angstrom": {"B": [[5.74, 7.46, 7.77], [5.98, 2.88, 6.59], [2.74, 5.93, 5.77], [1.41, 9.97, 5.27], [1.54, 4.78, 2.18], [9.13, 2.52, 4.17], [6.2, 1.55, 8.05], [6.28, 1.32, 4.04], [1.28, 1.61, 1.3], [3.39, 7.05, 2.44], [8.86, 1.82, 5.99], [6.82, 4.2, 2.7], [9.95, 5.05, 10.01], [5.22, 2.19, 5.12], [8.12, 8.85, 3.12]], "Co": [[9.51, 3.25, 9.15], [1.34, 4.39, 8.88], [7.79, 6.93, 7.75], [9.44, 7.94, 1.65], [7.59, 4.7, 9.15], [0.36, 10.36, 8.74], [2.04, 0.76, 6.94], [3.44, 9.77, 5.42], [4.79, 9.52, 0.14], [4.49, 1.48, 6.77], [5.69, 9.64, 5.05], [2.63, 9.9, 9.38], [8.42, 5.67, 5.74], [6.4, 8.2, 9.48], [4.34, 1.33, 9.26], [10.14, 8.01, 8.45], [1.62, 4.25, 6.17], [6.38, 7.71, 3.49], [2.75, 8.22, 0.9]], "Fe": [[6.99, 0.88, 6.23], [0.24, 2.27, 7.43], [6.56, 5.48, 4.34], [1.49, 6.52, 7.37], [9.98, 1.69, 2.51], [2.99, 5.61, 0.9], [8.04, 8.82, 5.2], [5.15, 3.12, 3.34], [5.13, 1.61, 1.13], [6.22, 7.46, 5.82], [6.39, 5.21, 6.95], [8.8, 4.41, 3.4], [9.81, 10.16, 6.52], [10.04, 5.58, 1.76], [5.61, 5.93, 9.24], [2.67, 5.32, 3.77], [1.77, 0.9, 3.22], [9.44, 1.46, 0.14], [0.74, 3.5, 3.64], [7.86, 3.18, 7.35], [6.48, 10.15, 2.71], [1.71, 1.75, 9.65], [0.34, 1.46, 5.05], [5.07, 7.02, 0.94], [8.68, 10.23, 1.73], [8.42, 1.03, 8.29], [2.81, 2.86, 7.63], [7.32, 6.06, 1.91], [7.06, 2.49, 9.77], [7.19, 3.14, 4.85], [3.93, 7.36, 6.68], [8.31, 0.62, 4.24], [3.44, 5.21, 7.96], [3.44, 3.51, 10.02], [4.6, 8.89, 2.42], [0.42, 5.76, 4.73], [8.84, 6.91, 3.72], [9.86, 7.63, 6.2], [0.7, 3.59, 0.71], [9.73, 5.39, 7.82], [1.22, 7.15, 2.51], [4.82, 5.43, 2.75], [1.75, 7.75, 5.17], [4.25, 0.79, 3.51], [7.07, 8.4, 1.24], [3.08, 0.38, 1.24], [4.11, 7.29, 4.38], [5.23, 3.52, 8.41], [9.69, 3.76, 5.73], [7.45, 9.2, 7.52], [1.05, 6.71, 10.02], [8.8, 9.32, 9.76], [6.87, 0.26, 10.35], [2.45, 9.05, 3.27], [1.91, 8.89, 7.35], [8.44, 4.04, 0.91]], "W": [[3.0, 3.02, 2.12], [5.66, 4.13, 0.77], [4.87, 9.65, 7.75], [0.73, 9.78, 1.03], [8.51, 6.71, 10.1], [2.86, 2.43, 4.86], [3.66, 7.6, 9.1], [7.42, 2.12, 2.16], [4.43, 4.34, 5.59], [10.29, 9.36, 3.73]]}}, "density": {"method": "The volume that VASP's r²SCAN gave after the learned potential's quench.", "known_error": "Against 31 measured amorphous metals it was 3% high on average, and its root-mean-square error in a change was 9%.", "g_per_cm3": 9.29}}